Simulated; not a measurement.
{"property": "adsorption energy", "adsorbate": "Mo(NtBu)2(NMe2)2", "adsorbate_name": "bis(tert-butylimido)bis(dimethylamido)molybdenum", "adsorbate_formula": "C12H30MoN4", "surface": "bare Ru(0001)", "series": ["Adsorption of compounds of Mo on bare Ru(0001), changing the ligands", "Adsorption of Mo(NtBu)2(NMe2)2 on the close-packed faces of bare metals, changing the metal", "Adsorption of Mo(NtBu)2(NMe2)2 on the metals, nitrides and oxides that meet in selective deposition, changing the surface", "Adsorption of Mo(NtBu)2(NMe2)2 on Ru(0001), changing how the surface is ended"], "definition": "The energy of the slab with one adsorbate, less those of the relaxed clean slab and the free adsorbate, so that a negative one means binding. It has no zero-point, thermal or spin–orbit term.", "method": "Plane-wave PAW DFT, with a dipole correction and Gaussian smearing of 0.2 eV, extrapolated to none. r²SCAN+rVV10 relaxed the slabs at a cutoff of 570 eV with a shifted 2×2 mesh, and their energies are single points with a shifted 3×3 mesh. rev-vdW-DF2 and vdW-DF2 each relaxed the lowest structure and its references again, with no search of its own (so a looser form may be lower in it) and with the slab scaled to its own lattice, at 510 eV (570 for vdW-DF2). The free adsorbate is in a box, at Γ with 0.01 eV of smearing, relaxed from a conformer that the learned potential OrbMol chose. The DFT code's cutoffs are the middle of a smooth edge, and its single points have its search for lower electronic states. The slab's runs have no spin, and that with the adsorbate was tested for a magnetic state.", "slab": "The slab was cut from the bulk crystal, with 4 atomic layers. The lowest 2 are held at the bulk's places. Its pattern was then repeated in a wider cell. Its cell has 100 Ru, and one adsorbate on one side, which is 0.63 per nm².", "search": "The learned potential PET-MAD with D3 and another learned potential proposed poses from 240 starts and 48 further moves. DFT took a few steps in 10 trials, and went on to relax 3. The search was for the whole molecule, and didn't look for its reactions, whose products may lie much lower. Starts were put in contact, so a barrier may lie between the gas and a structure here.", "known_errors": "Against 16 measured energies of NH₃ and small organic molecules on Cu, Ag, Au and Pt, r²SCAN+rVV10 failed our check. It missed them by 0.22 eV on average (31% of their mean), always binding too strongly, and changes between like cases by 0.22 eV (42%). The other methods' errors in the energies were 11% in rev-vdW-DF2, 34% in vdW-DF2 and 55% in RPBE (4 cases). None of those adsorbates had Mo. Against the RPA on its own structures, on Cu, Ru, Mo and TiN, r²SCAN+rVV10 bound molecules more strongly by 0.42 eV on average (44%, in 38 cases), and atoms and radicals by 0.45 eV (12%, in 17). rev-vdW-DF2 did so by 21% and 13%. In 70 random cases, two searches that were at least as thorough as this one differed by over 0.05 eV in five (by up to 1.2 eV, or about 50%), and in a sixth only one of them found a minimum with the molecule whole. So a lower structure is missed in a few per cent or more. In 25 cases, 1.3 to 2 times the area moved the energy by 0.02 eV on average (1%), and 0.19 at most. On ten metallic faces two more held layers moved CO's and O's energies by 0.06 eV on average (2%), and by 0.13 at most.", "doubts": ["Some of these results are doubtful; see the notes after them."], "adsorption_energy_eV": {"r²SCAN+rVV10": -4.48, "rev-vdW-DF2": -3.71, "vdW-DF2": null}, "why_null": {"vdW-DF2": "It didn't keep this form in that functional. It is split into C10H24MoN3 (bonded to the surface's Ru) and C2H6N (bonded to the surface's Ru). Within the adsorbate 1 Mo–N bond opened."}, "agreement": "The 2 functionals agree on the sign. They span 0.77 eV, or 17% of r²SCAN+rVV10's value.", "in_r²SCAN+rVV10": {"geometry": {"about": "A bond here is a distance within 0.4 Å of the sum of two covalent radii, or 0.3 Å with H.", "binding": "Its Mo is bonded to 1 Ru of the surface; 2 of its N are each bonded to 1 Ru of the surface; 1 of its N is bonded to 2 Ru of the surface; 2 of its H are each bonded to 1 Ru of the surface; 1 of its C is bonded to 1 Ru of the surface.", "bonds_to_the_surface": {"adsorbate Mo (which had bonds to 4 N) to surface Ru": {"ang": [2.32], "bond_index_ICOBI": [1.12]}, "adsorbate N (which had bonds to 1 C and 1 Mo) to surface Ru": {"ang": [2.02, 2.13, 2.21], "bond_index_ICOBI": [0.56, 0.46, 0.44]}, "adsorbate N (which had bonds to 2 C and 1 Mo) to surface Ru": {"ang": [2.12], "bond_index_ICOBI": [0.47]}, "adsorbate H (which had bonds to 1 C) to surface Ru": {"ang": [1.93, 2.04], "bond_index_ICOBI": [0.08, 0.06]}, "adsorbate C (which had bonds to 1 C and 3 H) to surface Ru": {"ang": [2.59], "bond_index_ICOBI": [0.09]}}, "height_of_its_lowest_N_over_the_outermost_Ru_ang": 1.86, "its_most_changed_bonds_free_and_adsorbed_ang": {"Mo–N": [[1.969, 2.426], [1.756, 2.101], [1.756, 1.911], [1.969, 1.996]], "C–N": [[1.438, 1.501], [1.438, 1.474], [1.447, 1.461], [1.447, 1.45]], "C–H": [[1.093, 1.133], [1.091, 1.114], [1.092, 1.115], [1.089, 1.109]]}, "largest_move_in_the_slab_but_for_H_ang": {"Ru": 0.16}, "shortest_distance_to_its_periodic_images_ang": 4.89}, "parts_of_the_energy_eV": {"straining_the_slab": 0.52, "straining_the_adsorbate": 6.55, "between_its_periodic_images_without_the_slab": -0.01, "joining_the_two_in_those_shapes": -11.54}, "rVV10's_term_within_the_whole_eV": -1.93, "bader_charges_e": {"net_on_the_adsorbate's_atoms": -0.66, "at_its_closest_bonds_before_and_after": {"adsorbate Mo (which had bonds to 4 N)": [2.28, 1.74], "adsorbate N (which had bonds to 2 C and 1 Mo)": [-1.19, -1.08], "adsorbate N (which had bonds to 1 C and 1 Mo)": [-1.16, -1.1], "adsorbate H (which had bonds to 1 C)": [-0.02, -0.03]}}, "dipole_of_the_free_adsorbate_debye": 0.07, "work_function_clean_and_covered_eV": [5.15, 3.51], "d_band_centre_of_the_clean_site_from_the_fermi_level_eV": {"Ru": -1.58}, "other_relaxed_structures": [{"binding": "3 of its N are each bonded to 1 Ru of the surface; 1 of its H is bonded to 1 Ru of the surface.", "closest_bonds": ["adsorbate N (which had bonds to 2 C and 1 Mo) to surface Ru, 2.13 Å", "adsorbate N (which had bonds to 1 C and 1 Mo) to surface Ru, 2.13 Å"], "energy_from_the_same_zero_eV": -4.2}, {"binding": "It is split into C10H24MoN3 (bonded to the surface's Ru) and C2H6N (bonded to the surface's Ru). Within the adsorbate 1 Mo–N bond opened.", "energy_from_the_same_zero_eV": -4.41}], "structure": {"about": "In Å, from the slab's nearest atom, with z along the outward normal.", "cell_ang": [[13.485, 0.0, 0.0], [-6.743, 11.678, 0.0], [0.0, 0.0, 30.0]], "adsorbate": ["Mo 4.26 1.64 2.12", "C 1.93 0.42 4.24", "C 1.24 0.95 2.97", "C 0.50 2.23 3.35", "C 0.21 -0.10 2.58", "N 2.22 1.21 1.87", "H 2.66 1.14 4.59", "H 2.41 -0.54 4.06", "H 1.19 0.28 5.03", "H 0.00 2.67 2.48", "H -0.26 2.02 4.11", "H 1.19 2.97 3.75", "H -0.47 -0.33 3.40", "H 0.67 -1.03 2.25", "H -0.53 0.34 1.83", "C 6.69 -1.86 2.89", "C 5.36 -1.13 3.08", "C 4.23 -2.16 2.92", "C 5.35 -0.56 4.51", "N 5.16 -0.05 2.11", "H 6.65 -2.56 2.02", "H 7.54 -1.20 2.80", "H 6.86 -2.54 3.73", "H 4.21 -2.87 3.75", "H 3.26 -1.69 2.81", "H 4.42 -2.80 2.03", "H 6.21 0.10 4.65", "H 5.42 -1.37 5.24", "H 4.44 0.00 4.71", "C 7.56 1.84 2.91", "N 6.51 2.53 2.16", "C 6.58 3.93 2.54", "H 7.38 1.93 4.00", "H 7.58 0.78 2.64", "H 8.55 2.27 2.71", "H 6.47 4.06 3.63", "H 5.75 4.52 2.10", "H 7.55 4.39 2.27", "C 3.21 4.28 3.30", "N 3.91 3.04 3.50", "C 4.46 2.96 4.84", "H 2.58 4.24 2.40", "H 3.90 5.13 3.18", "H 2.55 4.51 4.15", "H 5.16 2.14 4.94", "H 3.66 2.83 5.58", "H 4.98 3.89 5.11"], "nearest_atoms_of_the_slab": ["Ru 0.00 0.00 0.00", "Ru 5.46 -0.04 0.11", "Ru 6.82 -2.33 0.00", "Ru 4.07 -2.34 0.00", "Ru 6.80 2.38 0.06", "Ru 2.66 0.05 0.13", "Ru 5.43 4.73 -0.02", "Ru 1.46 2.33 0.12", "Ru 4.10 2.43 -0.06", "Ru 8.16 4.71 -0.01", "Ru 2.72 4.71 -0.01", "Ru 1.40 -2.34 -0.02", "Ru 8.16 0.02 -0.02", "Ru -1.33 2.38 -0.01", "Ru -2.69 0.02 -0.01", "Ru 9.52 2.35 -0.01", "Ru 5.45 -4.69 -0.01", "Ru 0.05 4.70 0.00", "Ru 2.73 -4.65 -0.01", "Ru 8.15 -4.66 0.00", "Ru -1.32 -2.34 -0.02", "Ru 6.79 7.06 -0.01", "Ru 9.51 -2.32 -0.01", "Ru 4.08 7.03 -0.01"]}}, "as_the_other_functionals_relaxed_it": {"rev-vdW-DF2": {"lattice_longer_by_percent": 0.5, "binding": "Its Mo is bonded to 1 Ru of the surface; 2 of its N are each bonded to 1 Ru of the surface; 1 of its N is bonded to 2 Ru of the surface; 1 of its H is bonded to 1 Ru of the surface; 1 of its C is bonded to 1 Ru of the surface.", "bond_from_its_Mo_to_Ru_ang": 2.34}}, "orbital_levels_from_the_vacuum_eV": {"about": "An empty level within 1.2 eV of the vacuum is left out.", "r²SCAN+rVV10": {"free_adsorbate": {"highest_filled": -4.57}}}, "notes_on_the_results": {"doubts": ["It counts as whole, but has 2 Mo–N bonds stretched by over 18%, and so has gone part of the way to a reaction."]}, "runs_below": "They are those on the slab with its adsorbate, and any that ran out of memory. The references' had like inputs, and are left out with their warnings. The first steps were stopped after six on purpose, which the DFT code can call a failure.", "run_times": ["relaxations with a learned potential, and not DFT (147 atoms): 56 s on one shared H100.", "search for poses with the learned potential PET-MAD-S 1.6.0 and D3 (147 atoms): 1,405 s on 16 vCPUs (Intel Xeon).", "run in the DFT code that needed more memory, 10 runs: 26 to 199 s each on 8 vCPUs (AMD EPYC, Intel Xeon).", "r²SCAN+rVV10 first steps from several poses in the DFT code, 3 runs (147 atoms): 513 to 1,123 s each on 16 vCPUs (AMD EPYC).", "r²SCAN+rVV10 relaxation, 3 runs (147 atoms): 339 to 912 s each on 16 vCPUs (AMD EPYC).", "r²SCAN+rVV10 single point (147 atoms): 1,918 s on 32 vCPUs (AMD EPYC).", "r²SCAN+rVV10 single point, 2 runs (147 atoms): 666 to 712 s each on 16 vCPUs (AMD EPYC).", "rev-vdW-DF2 relaxation (147 atoms): 2,016 s on 8 vCPUs (AMD EPYC).", "rev-vdW-DF2 single point (147 atoms): 277 s on 16 vCPUs (AMD EPYC).", "vdW-DF2 relaxation (147 atoms): 783 s on 16 vCPUs (AMD EPYC).", "vdW-DF2 single point (147 atoms): 189 s on 32 vCPUs (AMD EPYC)."]}